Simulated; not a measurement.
{"formula": "CdIn4P4Se", "space_group": "R3m", "property": "refractive index and optical absorption", "method": {"name": "r²SCAN+rVV10 by independent particles, moved to HSE06's gap, without excitons, local fields, phonons or spin–orbit coupling", "program": "dft", "known_error": "In our tests on 54 crystals with direct gaps over 1.2 eV, it missed the refractive index measured below the gap by 3% on average, while Abbe numbers were about a quarter too high, and absorption near the edge was often only half the measured."}, "notes": ["The onsets share the error of HSE06's gap. In our tests on 150 semiconductors to which it gave 1 to 4 eV, HSE06 missed the measured gap by 0.3 eV on average, and was up to about 1 eV too narrow in ionic ones."], "caution": "Some of these results are doubtful; see the notes after them.", "structure": {"cell": {"a": 4.178, "c": 51.619}, "sites": [["Cd", "3a", 0, 0, 0], ["In", "3a", 0, 0, 0.1957], ["In", "3a", 0, 0, 0.3977], ["In", "3a", 0, 0, 0.5945], ["In", "3a", 0, 0, 0.7967], ["P", "3a", 0, 0, 0.0484], ["P", "3a", 0, 0, 0.2455], ["P", "3a", 0, 0, 0.4475], ["P", "3a", 0, 0, 0.8464], ["Se", "3a", 0, 0, 0.645]], "relaxed_in": "r²SCAN+rVV10", "starting_structure": "a calculated one, made by putting other elements into a structure from the Materials Project or the Crystallography Open Database and relaxing it with the learned potential PET-OMat"}, "values": {"refractive_index_at_long_wavelengths": 2.94, "electronic_permittivity": 8.66, "refractive_index_at_589_nm": 3.31, "refractive_index_at_589_nm_by_polarisation": {"across c": 3.31, "along c": 3.3}, "birefringence_at_long_wavelengths": 0.008, "birefringence_at_589_nm": 0.013, "abbe_number": null, "onset_of_direct_absorption_at_1_per_μm_eV": 1.36, "onset_above_band_gap_eV": 0.1, "onset_of_direct_absorption_at_10_per_μm_eV": 2.62, "direct_absorption_at_589_nm_per_μm": 5.2, "efficiency_of_an_ideal_solar_cell_0.5_μm_thick_by_direct_absorption_percent": 29.7}, "ground_state": {"method": "r²SCAN+rVV10", "program": "dft", "energy_above_hull_meV_per_atom": 11, "magnetic_order": "none"}, "notes_on_the_results": {"notes": ["Every transition is moved up by 0.36 eV, which makes the least direct gap 1.25 eV, as in HSE06. That is also its band gap.", "The transition across r²SCAN+rVV10's least direct gap, at Γ, is allowed: its Kane energy 2|p|²/m is 5.9 eV, as a mean over polarisations (8.9 across c and 0.00 along c). That is summed over the 2 transitions within about 0.03 eV of the lowest. Another strong transition lies only 0.12 eV higher, and isn't counted.", "Some polarisation reaches 1 per μm at 1.31 eV, and at 1.40 eV all of them do, a spread of 0.09 eV. By axis, it is first reached at 1.31 eV across c and 1.40 eV along c.", "Up to 8 eV, the mean ε₂, smoothed, has a peak of 19 at 4.9 eV.", "Light of 589 nm lies above the direct gap, so the index there is the real part of a complex one, which we haven't tested and which can change fast with the wavelength. The mean index rises by 0.2144 from 656 to 486 nm, for an Abbe number of 10.8, which doesn't count, since the crystal absorbs at or near those wavelengths.", "Sunlight (AM1.5G) offers 37.5 mA/cm² above the band gap of 1.25 eV, of which a film 500 nm thick on a mirror, with no reflection at its front, absorbs 33.7. With only the radiative loss of a perfect absorber with that gap, a film's efficiency would be 29.7%.", "The remaining notes are on the crystal's structure and ground state.", "At its size, the gap in r²SCAN+rVV10 is typically 20 to 40% too narrow, by our tests, and can be under half the real one."]}, "run_times": {"this_property": ["HSE06 single point with band energies (10 atoms, 100 k-points, bands at 1 k-point): 26 min on 16 vCPUs (AMD EPYC).", "r²SCAN+rVV10 single point with independent-particle optics, 2 runs (10 atoms, 169 k-points): 45 s (1 k-point for the optics, 16 empty bands) and 3.0 min (48 empty bands) on 4 vCPUs (AMD EPYC).", "Together these used 7.1 vCPU-hours."]}}